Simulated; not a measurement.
{"subject": "Segregation of Sn to the coincidence interface of Mo(110) with Ti(0001)", "series": ["Guests at the coincidence interface of Mo(110) with Ti(0001), in which the guest changes", "Sn at the interfaces of Mo (bcc), in which the other material or the faces that meet changes"], "method": "Plane-wave PAW r²SCAN, at a cutoff of 450 eV, with no spin–orbit coupling, zero-point energy or entropy. The periodic cell has 146 sites and one guest for every 1.05 nm² of the interface, 7.7 Å from its images. Its size is fixed, and its second interface, whose atoms are held, is 13.4 Å away across the Mo. The learned potential PET-MAD proposed forms at the interface from 45 starts. r²SCAN relaxed 8 of those forms, mostly the likeliest to be lowest. The perfect crystal, in a cell of 128 sites, was searched likewise. The starts had the guest both on sites and in holes, and an atom that it replaces goes to the perfect crystal. A guest beside a vacancy wasn't tried, and a large one may lie lower there. Nor was it tried on the sites of the Ti or inside that, where it may lie lower. Relaxations ran to 0.015 eV/Å, looser than the program's default, on 3 k-points with a Gaussian smearing of 0.25 eV. Each energy is a single point on 24 k-points, at a smearing of 0.15 eV, with a search for lower electronic states, extrapolated to no smearing. In those the program solves a few k-points and interpolates to the rest, which isn't its default, and the search's trials take a coarser mesh. The other cells' meshes are about as dense. The other methods are such single points on r²SCAN's lowest structures, scaled to their own volume of Mo: PBEsol (330 eV, lengths × 0.9932) and RPBE (330 eV, lengths × 1.008). Neighbours are an element's atoms up to 1.25 times as far as its nearest. A Bader charge is left out where the program warned that the basins are ill-defined. A segregation energy is a form's energy less that of the guest's lowest form in the perfect crystal, so a negative one means that the interface binds it. Whether the guest would dissolve or precipitate isn't tested.", "known_errors": "In our tests on 6 cases at interfaces, twice the area moved the lowest segregation energy by 0.04 eV on average (8% of the mean size, and at most 0.11 eV), and the change in the work of separation by 0.07 eV on average (8% of the mean size, and at most 0.18 eV). Harder searches on other potentials found a form over 0.05 eV lower, in the bulk or at the interface, in none of 20 random cases, and on the faces in 4 of 20. None of those tests had a compound wire or SiO2. ", "lab_check": "Too few measurements could be compared to pass or fail our segregation energies at interfaces. Against the only one, a loosely measured enthalpy at Al's interface with Al₂O₃, r²SCAN bound the guest too weakly, by 57% of the measured size.", "clean_interface": {"method": "r²SCAN", "surface_cells_of_wire_and_partner": [15, 14], "angle_between_their_shortest_lattice_vectors_deg": 0.4, "wire_strain_percent": 0, "partner_principal_strains_percent": [1.4, -0.6], "wire_thickness_A": 13.4, "partner_thickness_A": 9.2, "wire_atoms_in_a_full_layer": 15, "wire_atoms_added_at_the_interface": 0, "wires_outer_layers": [{"atoms": 15, "spacing_from_the_partners_first_layer_A": 2.27}], "pairs_across_the_interface": {"Mo-Ti": {"shortest_A": 2.65, "within_3.77_A": {"pairs_per_nm2": 53.2, "mean_A": 3.0}}}, "work_of_separation_J_m2": 4.78, "work_of_parting_one_layer_within_the_wire_J_m2": 5.77, "partner": "Every layer of it has distorted, by 0.18 to 0.34 Å.", "found_by": "learned potentials' searches over translations and the number of the wire's atoms, with the lowest forms relaxed in r²SCAN. The orientation and termination were chosen, and the interface was kept sharp."}, "doubts": ["Some of these results are doubtful; see the notes after them."], "in_the_perfect_crystal": [{"form": "in place of Mo", "r²SCAN": {"site_without_the_guest": {"neighbours": "14 Mo at a mean 2.91 Å", "Voronoi_volume_A3": 15.6}, "guest_to_neighbours_A": {"Mo": [2.8, 2.8, 2.8, 2.8, 2.8, 2.8, 2.8, 2.8, 3.14, 3.14, 3.14, 3.14, 3.14, 3.14]}, "guest_Voronoi_volume_A3": 16.5, "largest_move_of_the_host_A": 0.07, "guest_Bader_charge_e": -0.22, "guest_Hirshfeld_moment_muB": 0.0}, "PBEsol": {"guest_Hirshfeld_moment_muB": 0.0}, "RPBE": {"guest_Hirshfeld_moment_muB": 0.0}}], "at_the_interface": [{"form": "near a site of Ti, whose atom it has pushed into a hole, 1.2 Å from the plane, towards the Ti", "such_places_per_nm2": 0.95, "note": "The guest or the wire has displaced an atom of the other material, so the interface is no longer sharp.", "r²SCAN": {"site_without_the_guest": {"neighbours": "3 Mo at a mean 2.96 Å and 9 Ti at a mean 2.95 Å", "Voronoi_volume_A3": 17.7}, "guest_off_that_site_A": 1.15, "guest_to_neighbours_A": {"Ti": [2.76, 2.79, 2.8, 2.81, 2.83, 3.07, 3.09, 3.18, 3.27], "Mo": [2.84, 2.88, 3.12, 3.27]}, "guest_Voronoi_volume_A3": 17.6, "largest_move_of_the_host_but_for_the_pushed_atom_A": 1.19, "guest_Hirshfeld_moment_muB": 0.02, "segregation_energy_eV": -1.63}}, {"form": "in place of Mo, 1.1 Å from the plane", "such_places_per_nm2": 0.95, "r²SCAN": {"site_without_the_guest": {"neighbours": "10 Mo at a mean 2.90 Å and 3 Ti at a mean 2.92 Å", "Voronoi_volume_A3": 16.2}, "guest_to_neighbours_A": {"Mo": [2.8, 2.81, 2.81, 2.82, 2.86, 2.88, 3.16, 3.19, 3.19, 3.21], "Ti": [2.81, 2.88, 3.08]}, "guest_Voronoi_volume_A3": 17.4, "largest_move_of_the_host_A": 0.17, "guest_Hirshfeld_moment_muB": 0.0, "segregation_energy_eV": -0.64}, "PBEsol": {"guest_Hirshfeld_moment_muB": 0.0}, "RPBE": {"guest_Hirshfeld_moment_muB": 0.0}}, {"form": "in place of Mo, 1.2 Å from the plane", "such_places_per_nm2": 0.95, "r²SCAN": {"site_without_the_guest": {"neighbours": "10 Mo at a mean 2.89 Å and 3 Ti at a mean 2.89 Å", "Voronoi_volume_A3": 15.9}, "guest_to_neighbours_A": {"Mo": [2.79, 2.79, 2.8, 2.83, 2.83, 2.86, 3.14, 3.17, 3.19, 3.19], "Ti": [2.79, 2.92, 2.97]}, "guest_Voronoi_volume_A3": 17.1, "largest_move_of_the_host_A": 0.21, "guest_Hirshfeld_moment_muB": 0.0, "segregation_energy_eV": -0.63}}, {"form": "in place of Mo, 1.1 Å from the plane (the roomiest site)", "such_places_per_nm2": 0.95, "r²SCAN": {"site_without_the_guest": {"neighbours": "10 Mo at a mean 2.91 Å and 4 Ti at a mean 3.09 Å", "Voronoi_volume_A3": 16.4}, "guest_to_neighbours_A": {"Mo": [2.81, 2.81, 2.81, 2.81, 2.87, 2.88, 3.18, 3.2, 3.2, 3.21], "Ti": [2.82, 2.84, 3.27, 3.38]}, "guest_Voronoi_volume_A3": 17.5, "largest_move_of_the_host_A": 0.15, "guest_Hirshfeld_moment_muB": 0.0, "segregation_energy_eV": -0.61}}, {"form": "in place of Mo, 1.2 Å from the plane", "such_places_per_nm2": 0.95, "r²SCAN": {"site_without_the_guest": {"neighbours": "10 Mo at a mean 2.89 Å and 3 Ti at a mean 2.89 Å", "Voronoi_volume_A3": 15.9}, "guest_to_neighbours_A": {"Mo": [2.79, 2.79, 2.8, 2.82, 2.83, 2.86, 3.15, 3.16, 3.18, 3.2], "Ti": [2.8, 2.91, 2.96]}, "guest_Voronoi_volume_A3": 17.1, "largest_move_of_the_host_A": 0.19, "guest_Hirshfeld_moment_muB": 0.0, "segregation_energy_eV": -0.59}}, {"form": "in place of Mo, 1.1 Å from the plane", "such_places_per_nm2": 0.95, "r²SCAN": {"site_without_the_guest": {"neighbours": "10 Mo at a mean 2.90 Å and 3 Ti at a mean 2.91 Å", "Voronoi_volume_A3": 16.2}, "guest_to_neighbours_A": {"Mo": [2.8, 2.81, 2.81, 2.82, 2.86, 2.87, 3.17, 3.17, 3.18, 3.21], "Ti": [2.82, 2.86, 3.08]}, "guest_Voronoi_volume_A3": 17.4, "largest_move_of_the_host_A": 0.17, "guest_Hirshfeld_moment_muB": 0.0, "segregation_energy_eV": -0.59}}, {"form": "in place of Mo, 1.2 Å from the plane", "such_places_per_nm2": 0.95, "r²SCAN": {"site_without_the_guest": {"neighbours": "10 Mo at a mean 2.89 Å and 3 Ti at a mean 2.87 Å", "Voronoi_volume_A3": 15.7}, "guest_to_neighbours_A": {"Ti": [2.77, 2.94, 2.96], "Mo": [2.78, 2.79, 2.8, 2.81, 2.84, 2.85, 3.12, 3.16, 3.16, 3.2]}, "guest_Voronoi_volume_A3": 17.0, "largest_move_of_the_host_A": 0.3, "guest_Hirshfeld_moment_muB": 0.0, "segregation_energy_eV": -0.58}}, {"form": "in place of Mo, 3.4 Å from the plane (the tightest site)", "such_places_per_nm2": 0.95, "r²SCAN": {"site_without_the_guest": {"neighbours": "14 Mo at a mean 2.90 Å", "Voronoi_volume_A3": 15.5}, "guest_to_neighbours_A": {"Mo": [2.77, 2.79, 2.8, 2.8, 2.81, 2.81, 2.81, 2.81, 3.1, 3.11, 3.12, 3.14, 3.14, 3.16]}, "guest_Voronoi_volume_A3": 16.5, "largest_move_of_the_host_A": 0.2, "guest_Bader_charge_e": -0.23, "guest_Hirshfeld_moment_muB": 0.0, "segregation_energy_eV": 0.2}}], "lowest_form": {"segregation_energy_eV": {"r²SCAN": -0.64, "PBEsol": -0.64, "RPBE": -0.59}, "agreement": "The methods agree on the sign. In r²SCAN, PBEsol and RPBE the interface binds the guest. They span 0.05 eV, or 8% of the largest."}, "cohesion": {"method": "The cell is parted between its two materials by 13 Å of vacuum, with a dipole correction, and relaxed. The change in the work of separation is the guest's energy on the faces less that in its lowest form at the interface (Rice and Wang's measure), so a positive one strengthens it and a negative one embrittles it. This is ideal brittle parting, with no plasticity, and it matters only as far as the guest gathers there. r²SCAN relaxed 4 of the potential's forms on the faces. The two materials stay joined at the cell's second interface.", "lab_check": "This sort missed its lab check, of the sign of a guest's effect on adhesion. With the guest in the lowest form that counted on either face, r²SCAN (in some cases r²SCAN+rVV10) had the right sign in 12 of 13 cases where it lowers a measured adhesion, and in 6 of 11 where it raises one (3 of 11 before we found values on oxides' faces unsound, and stopped counting them). With the guest kept on the wire's face those were 9 of 13 and 9 of 11. Most of the measurements are loose, and a bare face can be far more reactive than a real one.", "doubts": ["Some of these results are doubtful; see the notes after them."], "with_the_guest_on_the_face_of_the_wire": {"form": "in place of Mo, 0.5 Å beyond the outermost plane of the face of Mo", "r²SCAN": {"site_without_the_guest": {"neighbours": "10 Mo at a mean 2.87 Å"}, "guest_off_that_site_A": 0.5, "guest_to_neighbours_A": {"Mo": [2.87, 2.87, 2.88, 2.88, 3.08, 3.09, 3.13, 3.13, 3.43, 3.44]}, "largest_move_of_the_host_A": 0.12, "guest_Bader_charge_e": -0.31, "guest_Hirshfeld_moment_muB": 0.0, "change_in_work_function_eV": 0.0, "segregation_energy_eV": -2.4}, "PBEsol": {"guest_Hirshfeld_moment_muB": 0.0}, "RPBE": {"guest_Hirshfeld_moment_muB": 0.0}, "change_in_work_of_separation_eV_per_guest": {"r²SCAN": -1.75, "PBEsol": -1.73, "RPBE": -1.72}, "at_this_coverage": {"r²SCAN": {"J_m2": -0.27, "percent_of_the_clean_work": -5.6}}, "agreement": "The methods agree on the sign. In r²SCAN, PBEsol and RPBE it lowers the work of separation of the interface. They span 0.03 eV, or 2% of the largest."}, "with_the_guest_on_the_face_of_the_other_material": {"form": "added, 2.0 Å beyond the outermost plane of the face of Ti", "r²SCAN": {"guest_to_neighbours_A": {"Ti": [2.61]}, "largest_move_of_the_host_A": 0.55, "guest_Hirshfeld_moment_muB": 0.02, "change_in_work_function_eV": 0.32, "segregation_energy_eV": -1.63}, "PBEsol": {"guest_Hirshfeld_moment_muB": 0.07}, "RPBE": {"guest_Hirshfeld_moment_muB": 0.08}, "change_in_work_of_separation_eV_per_guest": {"r²SCAN": -0.99, "PBEsol": -0.91, "RPBE": -1.14}, "at_this_coverage": {"r²SCAN": {"J_m2": -0.15, "percent_of_the_clean_work": -3.2}}, "agreement": "The methods agree on the sign. In r²SCAN, PBEsol and RPBE it lowers the work of this parting, which isn't the easiest. They span 0.23 eV, or 20% of the largest."}, "notes_on_the_results": {"doubts": ["In r²SCAN and RPBE, on the faces, the cell without the guest is magnetic, which may be an artefact."]}}, "structure": {"about": "The lowest form at the interface, relaxed in r²SCAN, in Å, from the guest outwards. The interface is normal to z.", "cell": [[0.0, 7.718, 0.0], [-13.643, 0.0, 0.0], [-0.46, 0.285, 22.588]], "atoms": "Sn 0.00 0.00 0.00; Mo -2.80 -0.02 -0.13; Mo -0.94 2.64 -0.13; Mo 0.96 -2.64 -0.10; Ti 1.57 -0.19 2.32; Mo 2.82 0.08 -0.14; Mo -0.93 -1.29 -2.37; Mo 0.92 1.35 -2.37; Ti -1.68 0.85 2.17; Ti -0.61 -2.06 2.20; Mo -1.82 -2.58 -0.13; Mo 1.80 -1.22 -2.33; Mo 1.83 2.62 -0.10; Mo -1.81 1.29 -2.32; Ti 0.42 2.78 2.29; Ti -3.52 -1.44 2.16; Mo 3.66 -2.47 -0.14; Mo -3.64 2.57 -0.09; Ti 3.44 1.84 2.15; Ti -0.25 -0.38 4.44; Ti 2.45 -3.05 2.20; Mo 0.00 -3.83 -2.36; Mo -3.65 -1.26 -2.32; Mo 3.65 1.36 -2.33; Mo -0.01 0.04 -4.55; Ti -2.59 3.56 2.17; Ti 4.42 -0.90 2.16; Ti -4.50 1.22 2.17; Ti 1.80 1.72 4.51; Ti -1.22 2.37 4.49; Mo 2.72 -3.80 -2.34; Mo -4.55 -2.57 -0.08; Mo -2.73 -3.83 -2.31; Mo 4.56 -1.23 -2.32; Mo -4.56 1.33 -2.31; Mo 0.91 -2.54 -4.55; Mo 4.56 2.71 -0.12; Mo 2.74 0.04 -4.54; Mo -2.74 0.04 -4.55; Mo -0.92 2.62 -4.55; Mo 5.46 0.12 -0.10; Mo -5.47 0.04 -0.08; Ti -3.11 0.09 4.50; Ti 2.85 -1.20 4.52; Mo -1.83 -2.53 -4.55; Ti 0.77 -3.14 4.49; Mo 1.82 2.61 -4.55; Ti -2.15 -2.62 4.50; Mo 3.64 -2.52 -4.53; Mo -3.64 2.60 -4.53; Ti 4.73 0.95 4.45; Ti -4.06 2.80 4.48; Ti 5.35 -3.58 2.16; Ti 6.30 1.47 2.17; Mo 6.37 -2.47 -0.09; Ti -6.38 -1.18 2.16; Mo -6.37 -1.24 -2.30; Mo -6.37 2.64 -0.08; Mo 6.37 1.34 -2.30; Mo -4.55 -2.54 -4.54; Ti 3.78 3.73 4.46; Mo 4.56 2.62 -4.54; Ti 1.40 -0.10 6.80; Mo -0.91 -1.25 -6.77; Mo 0.90 1.33 -6.76; Ti -5.44 3.88 2.17; Ti -1.53 0.67 6.83; Mo 5.47 -3.80 -2.31; Mo -5.46 -3.82 -2.29; Ti -5.01 -2.21 4.48; Mo -5.46 0.04 -4.54; Mo 5.46 0.05 -4.54; Mo 1.82 -1.24 -6.76; Mo -1.82 1.32 -6.78; Ti -0.57 -2.10 6.83; Ti 0.38 2.80 6.82; Ti 5.75 -1.79 4.47; Ti -5.99 0.48 4.49; Mo -0.01 -3.82 -6.76; Mo 3.65 1.33 -6.76; Mo -3.64 -1.25 -6.78; Ti -3.50 -1.57 6.81; Ti 2.45 -2.96 6.83; Ti 3.47 2.00 6.81; Ti -2.53 3.41 6.83; Ti 4.44 -0.72 6.81; Ti -4.46 1.16 6.80; Mo 6.38 -2.53 -4.54; Mo 2.74 -3.82 -6.77; Mo -6.36 2.62 -4.54; Mo 4.56 -1.25 -6.77; Mo -2.74 -3.83 -6.79; Mo -4.55 1.33 -6.78; Ti 6.70 3.19 4.48; Mo 0.01 0.01 -8.98; Ti -0.23 -0.20 9.14; Ti 5.35 -3.45 6.80; Mo 2.73 0.04 -8.95; Ti 1.77 1.76 9.03; Mo 0.92 -2.56 -8.97; Mo -6.36 -1.24 -6.78; Ti 6.30 1.54 6.80; Mo 6.38 1.33 -6.78; Mo -0.91 2.59 -8.99; Ti -6.38 -1.17 6.81; Mo -2.73 0.02 -9.02; Mo 1.83 2.60 -8.95; Mo -5.45 -3.82 -6.78; Mo 5.47 -3.81 -6.77; Ti -5.42 3.86 6.80; Ti 2.80 -1.17 9.03; Mo -1.82 -2.55 -9.00; Ti -1.20 2.54 9.15; Ti 0.74 -3.03 9.12; Ti -3.10 0.18 9.12; Ti -2.16 -2.49 9.13; Mo 3.63 -2.52 -8.96; Mo -3.64 2.60 -9.02; Ti 4.81 0.81 9.13; Ti -4.06 2.83 9.13; Mo 4.54 2.64 -8.98; Mo -4.55 -2.53 -9.03; Ti 3.83 3.62 9.10; Mo 5.45 0.06 -8.99; Mo -5.46 0.05 -9.02; Ti -5.01 -2.23 9.12; Ti -5.96 0.43 9.12; Ti 5.77 -1.92 9.13; Mo 0.91 1.27 -11.17; Mo -0.90 -1.34 -11.19; Mo 6.37 -2.51 -9.00; Mo -6.37 2.63 -9.02; Mo 1.82 -1.27 -11.20; Mo -1.80 1.24 -11.21; Mo 0.00 -3.90 -11.16; Mo 3.63 1.35 -11.20; Ti -6.92 3.10 9.12; Mo -3.63 -1.28 -11.23; Mo 4.55 -1.19 -11.18; Mo 2.73 -3.82 -11.21; Mo -2.71 -3.88 -11.22; Mo -4.54 1.33 -11.23; Mo -6.37 -1.18 -11.22; Mo 6.36 1.41 -11.21; Mo 5.46 -3.74 -11.18; Mo -5.45 -3.78 -11.23"}, "notes_on_the_results": {"doubts": ["A form at the interface that relaxed about 0.9 eV lower isn't counted, since in it the materials mixed."]}, "run_times": ["relaxations with the learned potential PET-MAD, which propose the guest's sites, 3 runs (128 to 146 atoms): 94 to 135 s each on 16 vCPUs (AMD EPYC, Intel Xeon).", "r²SCAN relaxation, 15 runs (128 to 147 atoms): 177 to 1,263 s each on 8 vCPUs (AMD EPYC, Intel Xeon).", "r²SCAN single point, with a search for lower electronic states, in the DFT code, 2 runs (128 to 146 atoms): 340 to 930 s each on 16 vCPUs (AMD EPYC).", "r²SCAN single point, with a search for lower electronic states, in the DFT code, 11 runs (128 to 147 atoms): 39 to 152 s each on one H100.", "PBEsol stresses of the perfect crystal, for its lattice, in the DFT code (1 atoms): 5 s on 16 vCPUs (AMD EPYC).", "PBEsol single point, with a search for lower electronic states, in the DFT code (128 atoms): 383 s on 16 vCPUs (Intel Xeon).", "PBEsol single point, with a search for lower electronic states, in the DFT code, 2 runs (128 to 146 atoms): 19 to 21 s each on one H200.", "RPBE stresses of the perfect crystal, for its lattice, in the DFT code (1 atoms): 4 s on 16 vCPUs (AMD EPYC).", "RPBE single point, with a search for lower electronic states, in the DFT code (128 atoms): 231 s on 16 vCPUs (AMD EPYC).", "RPBE single point, with a search for lower electronic states, in the DFT code, 5 runs (128 to 147 atoms): 17 to 27 s each on one H100.", "PBEsol single point, with a search for lower electronic states, in the DFT code, 4 runs (146 to 147 atoms): 26 to 99 s each on one H100.", "RPBE single point, with a search for lower electronic states, in the DFT code (146 atoms): 21 s on one H200.", "r²SCAN relaxation (146 atoms): 26 s on one H200.", "r²SCAN relaxation, 4 runs (146 to 147 atoms): 1,087 to 1,986 s each on 16 vCPUs (AMD EPYC, AMD EPYC 9755, Intel Xeon).", "r²SCAN single point, with a search for lower electronic states, in the DFT code (146 atoms): 49 s on one H200.", "r²SCAN relaxation, 4 runs (146 to 147 atoms): 36 to 42 s each on one H100."]}